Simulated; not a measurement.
{"formula": "SiO2", "space_group": "C2/c", "property": "infrared spectrum", "method": {"name": "r²SCAN, from the harmonic vibrations at Γ and the Born charges", "program": "dft", "known_error": "In our tests of r²SCAN on 200 measured infrared and Raman lines of 41 crystals, half of the frequencies were within 1.6% and nine in ten within 7%, soft ones worst, but no intensity was compared with a measurement."}, "notes": ["By symmetry, the optical modes are 13Ag + 14Bg, seen in Raman spectra alone; and 12Au + 12Bu, seen in infrared spectra alone.", "The lines are at their harmonic, transverse frequencies. Stability away from Γ wasn't calculated. Only some are described one by one, mostly the strongest. Intensities are areas, averaged over directions and for a mole of the formula as it's written. A relative one has the largest as 100, and is null where symmetry forbids the line. Brackets give the direction of the field that is absorbed. Only the main shares of the kinetic energy are given. A line with no motion named may still stretch bonds.", "The remaining notes are on the crystal's structure and ground state.", "The gap in r²SCAN is typically 20 to 30% too narrow, by our tests."], "caution": "Some of these results are doubtful; see the notes after them.", "structure": {"cell": {"a": 13.793, "b": 4.868, "c": 8.713, "beta": 128.86}, "sites": [["Si", "4e", 0, 0.0315, 0.25], ["Si", "8f", 0.1666, 0.2519, 0.1536], ["O", "8f", 0.0642, 0.2247, 0.1861], ["O", "8f", 0.1056, 0.161, 0.9317], ["O", "8f", 0.212, 0.4331, 0.6869]], "relaxed_in": "r²SCAN", "starting_structure": "a measured one from the Crystallography Open Database"}, "values": {"infrared_active_lines": 24, "strongest_line_cm-1": 1073, "its_intensity_km_per_mol": 602, "total_intensity_km_per_mol": 2427, "highest_polar_longitudinal_frequency_cm-1": 1255, "lines": [{"frequency_cm-1": 63, "symmetry": "Bg", "relative_intensity": null, "raman_active": true, "kinetic_energy": "O 71%, Si 29%"}, {"frequency_cm-1": 413, "symmetry": "Bu (⊥ b)", "relative_intensity": 18, "raman_active": false, "kinetic_energy": "O 66%, Si 34%"}, {"frequency_cm-1": 438, "symmetry": "Bu (⊥ b)", "relative_intensity": 23, "raman_active": false, "kinetic_energy": "O 75%, Si 25%"}, {"frequency_cm-1": 478, "symmetry": "Bu (⊥ b)", "relative_intensity": 13, "raman_active": false, "kinetic_energy": "O 80%, Si 20%"}, {"frequency_cm-1": 547, "symmetry": "Au (∥ b)", "relative_intensity": 26, "raman_active": false, "kinetic_energy": "O 65%, Si 35%"}, {"frequency_cm-1": 1065, "symmetry": "Au (∥ b)", "relative_intensity": 65, "raman_active": false, "kinetic_energy": "O 76%, Si 24%", "motion": "stretches Si–O"}, {"frequency_cm-1": 1073, "symmetry": "Bu (⊥ b)", "relative_intensity": 100, "raman_active": false, "kinetic_energy": "O 76%, Si 24%", "motion": "stretches Si–O"}, {"frequency_cm-1": 1082, "symmetry": "Bu (⊥ b)", "relative_intensity": 96, "raman_active": false, "kinetic_energy": "O 76%, Si 24%", "motion": "stretches Si–O"}, {"frequency_cm-1": 1171, "symmetry": "Au (∥ b)", "relative_intensity": 22, "raman_active": false, "kinetic_energy": "O 78%, Si 22%", "motion": "stretches Si–O"}, {"frequency_cm-1": 1199, "symmetry": "Au (∥ b)", "relative_intensity": 1, "raman_active": false, "kinetic_energy": "O 80%, Si 20%", "motion": "stretches Si–O"}], "all_absorbing_lines_cm-1": [166, 206, 258, 282, 289, 295, 337, 379, 413, 415, 438, 478, 547, 611, 698, 777, 798, 799, 1065, 1073, 1082, 1158, 1171, 1199], "their_relative_intensities": [0, 0, 1, 0, 0, 2, 5, 0, 18, 4, 23, 13, 26, 0, 1, 11, 7, 3, 65, 100, 96, 4, 22, 1]}, "ground_state": {"method": "r²SCAN", "program": "dft", "energy_above_hull_meV_per_atom": 0, "magnetic_order": "none"}, "notes_on_the_results": {"notes": ["The second strongest line, at 1082 cm⁻¹, is 96% as strong as the strongest, so a small error could make them change places.", "The Born charges, as means over directions and each element's atoms, are 3.35 for Si and −1.68 for O."]}, "run_times": {"this_property": ["r²SCAN DFPT Γ-point phonons, permittivity and Born charges with their ground state (18 atoms, 45 k-points): 87 s on 16 vCPUs (AMD EPYC)."]}}